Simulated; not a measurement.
{"formula": "GeS2", "space_group": "P2_1/c", "property": "point defect", "of": {"defect": "Ge on S's site", "site": ["S", "4e", 0.3332, 0.0257, 0.8006]}, "method": {"name": "r²SCAN+rVV10 supercell at one k-point, searched from several starting structures in PBEsol, corrected for its size, and set against HSE06's band edges", "program": "VASP 6.6.1, with our DFT code for the band edges and the permittivity, and pydefect 0.10.1 for the correction", "known_error": "This sort of defect wasn't checked systematically, but donors' levels deeper than 0.1 eV were 0.4 eV from measured ones on average, and anion vacancies' 0.6 eV, and localised holes were up to 0.8 eV too deep; formation energies were 0.5 eV off for Schottky and Frenkel pairs, nearly all in halides, and a like calculation of neutral oxygen vacancies was 0.8 eV off."}, "notes": ["The remaining notes are on the crystal's structure and ground state.", "A real form can lie above another if it is made at high pressure or temperature. DFT can also misrank two forms, as r²SCAN puts rutile above anatase, and hcp Co above bcc.", "The gap in r²SCAN+rVV10 is typically 20 to 30% too narrow, by our tests."], "caution": "Some of these results are doubtful; see the notes after them.", "values": {"host_band_gap_eV": 3.47, "stable_charges": [2, 0, -1, -2], "transition_levels": [{"charges": "+2/0", "above_valence_band_eV": 0.94, "below_conduction_band_eV": 2.53}, {"charges": "0/-1", "above_valence_band_eV": null, "below_conduction_band_eV": null}, {"charges": "-1/-2", "above_valence_band_eV": 2.48, "below_conduction_band_eV": 0.99, "kind": "hole localised at the defect"}], "formation_energy_with_fermi_level_at_valence_band_top_eV": {"+2": -0.46, "+1": 0.64, "0": 1.42, "-1": 3.54, "-2": 6.02}, "formation_energy_with_fermi_level_in_mid_gap_eV": 1.42, "growth_for_these_energies": {"favours_the_defect": "most", "chemical_potentials_from_elements_at_0_K_eV": {"Ge": 0.0, "S": -0.59}, "in_equilibrium_with": ["elemental Ge"]}, "opposite_growth": {"chemical_potentials_from_elements_at_0_K_eV": {"Ge": -1.17, "S": 0.0}, "in_equilibrium_with": ["elemental S"], "adds_to_formation_energy_eV": 1.76}, "unpaired_electrons": {"+2": 0, "0": 0, "-1": 1, "-2": 0}, "capture_of_a_carrier": {"charge_before": 2, "captures": "electron", "zero_phonon_line_eV": 2.37, "relaxation_energy_eV": 1.03, "mean_phonon_energy_meV": 16, "huang_rhys_factor": null, "classical_barrier_to_nonradiative_capture_eV": 0.43, "emission_peak_if_radiative_eV": 1.34, "emission_width_at_300_K_eV": 0.55}}, "structure": {"cell": {"a": 6.719, "b": 16.122, "c": 11.445, "beta": 90.79}, "sites": [["Ge", "4e", 0.1576, 0.1527, 0.279], ["Ge", "4e", 0.1734, 0.6925, 0.7761], ["Ge", "4e", 0.329, 0.1516, 0.7208], ["Ge", "4e", 0.3399, 0.5026, 0.7045], ["S", "4e", 0.0731, 0.1691, 0.5998], ["S", "4e", 0.1686, 0.6772, 0.2133], ["S", "4e", 0.1763, 0.6091, 0.622], ["S", "4e", 0.2213, 0.0364, 0.3779], ["S", "4e", 0.2727, 0.1129, 0.1053], ["S", "4e", 0.3293, 0.2442, 0.8633], ["S", "4e", 0.3332, 0.0257, 0.8006], ["S", "4e", 0.4202, 0.6677, 0.9019]], "relaxed_in": "r²SCAN+rVV10", "starting_structure": "a measured one from the Crystallography Open Database"}, "ground_state": {"method": "r²SCAN+rVV10", "program": "our DFT code", "energy_above_hull_meV_per_atom": 8, "magnetic_order": "none"}, "notes_on_the_results": {"notes": ["Charges from +2 to −2 were calculated, in a supercell of 96 atoms whose images lie 13.2 Å apart. There, at one mean-value k-point, away from Γ, VASP relaxed 17 defect structures with PBEsol, and then, with r²SCAN+rVV10, the best at each charge that the defect held. A relaxation stops, often at its first step in the second functional, once it is predicted to gain under 4 meV more in the first or 8 meV in the second, and that gain is counted. One that runs out of steps may have up to 50 meV left. The size correction (after Kumagai and Oba) uses a static permittivity of 4.2 to 8.0 by axis. Of three sites it is on the one that is lowest at a charge of −2, by 0.28 and 0.63 eV in PBEsol. Its other charges were started only there, and on another site its levels may differ. Of the eight sites that S has, only three were calculated.", "Aligned by the mean electrostatic potential, HSE06's valence-band top lies 0.42 eV below r²SCAN+rVV10's, and its conduction-band bottom 0.30 eV above r²SCAN+rVV10's, whose gap is 2.75 eV with the supercell's settings. Unless it is said below, a deep level stays put while those edges move, so its depth changes by that edge's shift.", "The level (+2/0) takes more than one electron at once (negative U), and there the charge +1 lies 0.16 eV higher. The level (0/−1) isn't settled, since if the localised hole comes out too deep, it comes out too near the valence band. The crossing (0/−2) doesn't depend on that, and lies 2.30 eV above the valence-band top. At the level (−1/−2) the hole is localised on a single Ge (one with 3 S neighbours). Its energy is taken from the orbital that it empties, in the distorted cell with that orbital filled, since r²SCAN would spread it out, and moves with the valence-band top from r²SCAN to HSE06. In our tests holes that spread this far over their neighbours came out 0.2 to 0.3 eV too deep in a cell of the usual size.", "At a charge of −2, it has 1 S at 2.34 Å and 2 Ge at 2.52 Å, where S had 2 Ge at 2.23 Å, and lies 0.6 Å off the site, and one S atom has moved 1.3 Å towards the defect's site. At a charge of 0, it has 2 Ge at 2.57 to 2.59 Å and 1 S at 2.64 Å, where S had 2 Ge at 2.23 Å, and lies 1.0 Å off the site, and 2 S atoms have moved 0.6 to 0.7 Å towards the defect's site. At a charge of +2, it has 3 S at 2.42 to 2.50 Å, where S had 2 Ge at 2.23 Å, and lies 1.9 Å off the site. At a charge of −1 the defect has the localised hole. 40% of its orbital is on one Ge, with 44% in all on four S nearby. The Ge's 3 bonds to S, of 2.38 to 2.45 Å, shorten by between 0.11 and 0.13 Å. The Ge moves 0.30 Å relative to those neighbours.", "At a charge of +2 the defect can capture an electron from the conduction-band bottom, which frees 2.37 eV. The atoms then move, by 20.8 amu^½ Å in mass-weighted distance, and give 1.03 eV to phonons, so the emission peaks at 1.34 eV. Of that relaxation, 0.07 eV is the correction for the cell's size, mostly for the ions' polarisation beyond it. The motion and its forces are only those within the cell. By the forces that set off that motion, the phonons' mean energy is 16 meV, and so the Huang–Rhys factor is 64. That makes the band 0.30 eV wide at half its height in the cold, and 0.55 eV at 300 K. The two states' parabolas cross 0.43 eV up, which is the classical barrier to capture without light. Any error in HSE06's gap passes into these energies. This capture is at the level (+2/+1), 1.10 eV above the valence-band top and 2.37 eV below the conduction-band bottom. That isn't among the levels above, since the state at a charge of +1 misses being stable by 0.16 eV where it comes nearest. In that state, with one unpaired electron and 65% of the atoms' spin on one Ge and two S, it has 2 S at 2.56 to 2.63 Å and 1 Ge at 2.59 Å, where S had 2 Ge at 2.23 Å, and lies 1.3 Å off the site. Stiff modes rule the phonons' mean energy, and far softer ones the atoms' motion, so that Huang–Rhys factor can't be trusted. The electron is taken from its band's edge, though by this method it first traps itself in this crystal, by perhaps 0.26 eV, which would lower the zero-phonon line by as much. In our tests in GaN, this method's emission peaks were 0.15 to 0.9 eV too low.", "These numbers aren't settled, and are only for information. Counted from the valence-band top, the runs put the level (0/−1) at 2.12 eV.", "With the Fermi level less than 0.23 eV above the valence-band top, or less than 0.46 eV below the conduction-band bottom, its energy is below zero, so it would form until it had pushed the Fermi level back.", "The charge −1 is stable by only 0.18 eV, which is within this method's error, so it may not be stable at all. Only the nearest neighbours are listed, so longer bonds may be left out. HSE06 often makes so wide a gap too narrow, by a few tenths of an eV or, in the widest, by over 2 eV, so levels may lie further from one edge or both than is given, and one just inside the true gap may be missed. The edges' error also passes into the formation energies of charged states, and of those with a shallow or localised carrier.", "The remaining notes are on the crystal's structure and ground state.", "The crystal lies 8 meV per atom above another structure of this formula, a measured one (COD 1528803) in space group I-42d, whose strongest bonds, judged by their lengths, form a three-dimensional network."]}, "run_times": {"this_property": ["Our DFT code, r²SCAN single point, 2 runs (48 atoms): 10 s (8 k-points) and 20 s (36 k-points) on 16 vCPUs (AMD EPYC).", "Our DFT code, r²SCAN single point with band energies, 3 runs (48 atoms): from 15 s (8 k-points, bands at 15 k-points) to 27 s (8 k-points, bands at 37 k-points) on 16 vCPUs (AMD EPYC), summing to 63 s.", "Our DFT code, HSE06 single point with band energies (48 atoms, 4 k-points, bands at 2 k-points): 3.3 min on 32 vCPUs (AMD EPYC).", "Our DFT code, r²SCAN DFPT Γ-point phonons, permittivity and Born charges with their ground state (48 atoms, 16 k-points, 16-point k-mesh for the density and further k-points of its own for the field's response): 8.4 min on 16 vCPUs (AMD EPYC).", "pydefect, finite-size charge corrections, 22 runs: 2 to 5 s each on 4 vCPUs (Intel Xeon), summing to 51 s.", "Its runs, timed or not, include those on the perfect crystal, and any on an element, but not those behind its hull of competing phases."]}}